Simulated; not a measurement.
{"formula": "Ti2Fe3Ge2", "space_group": "R3m", "property": "relaxed structure and formation energy", "method": {"name": "r²SCAN", "program": "dft", "known_error": "On magnetic metals in our tests, it missed measured formation enthalpies by 0.08 eV per atom and volumes by 2% on average. Its competing phases and elements may have used any of our builds. Put on one zero, their energies agreed within 0.13 meV per atom in nine of ten, but about one magnetic run in fifty ended in another state."}, "notes": ["A learned potential took the relaxation's first steps, and DFT finished it. No distortion of lower symmetry was looked for, except any that an order of spins or orbitals brings, so the crystal may be unstable against one.", "The hull is built from a list of measured and predicted phases of these elements, in the same method. Most of those were relaxed by a learned potential and then loosely by DFT, which in a few left the potential's cell as it was.", "In our tests the cohesive energies of 22 transition metals missed by 0.4 eV per atom on average, and a compound carries its elements' errors in proportion.", "The states at the Fermi level are averaged over about 0.1 eV.", "A label such as Ti1 counts that element's sites, in the structure's order.", "The formation energy is relative to ω-Ti (lower in r²SCAN than its usual form), ferromagnetic bcc Fe and diamond Ge.", "Our list of phases has no other structure of this formula, so none was compared.", "r²SCAN puts the magnetic metals Cr, Fe and Co too low in energy beside many of their compounds, so one that has been made can seem unstable, most of all where that element is among its competing phases. In our tests, the formation energies of CoSb, Co₂P, Zr₂Co, HfCo₂, FeGe, FeSi and Cr₃Si lay about 0.1 to 0.2 eV per atom above measured ones, but those of Pt's alloys with Cr or Fe (CrPt₃, FePt, FePt₃ and Fe₃Pt) lay about as far below.", "r²SCAN can give a metal moments that are too large, or that the real one lacks, and can choose the wrong order."], "caution": "Some of these results are doubtful; see the notes after them.", "structure": {"cell": {"a": 4.077, "c": 19.549}, "sites": [["Ti", "3a", 0, 0, 0], ["Ti", "3a", 0, 0, 0.4841], ["Fe", "3a", 0, 0, 0.1236], ["Fe", "3a", 0, 0, 0.6141], ["Fe", "3a", 0, 0, 0.8714], ["Ge", "3a", 0, 0, 0.2468], ["Ge", "3a", 0, 0, 0.741]], "relaxed_in": "r²SCAN", "before_relaxation": {"source": "a calculated one from the Open Quantum Materials Database", "space_group": "R3m", "cell": {"a": 4.08, "c": 19.604}, "sites": [["Ti", "3a", 0, 0, 0], ["Ti", "3a", 0, 0, 0.4862], ["Fe", "3a", 0, 0, 0.1243], ["Fe", "3a", 0, 0, 0.6154], ["Fe", "3a", 0, 0, 0.8695], ["Ge", "3a", 0, 0, 0.2507], ["Ge", "3a", 0, 0, 0.7409]]}}, "values": {"formation_energy_eV_per_atom": -0.25, "energy_above_hull_meV_per_atom": 190, "cohesive_energy_eV_per_atom": 4.7, "band_gap_eV": 0.0, "states_at_fermi_level_per_eV_per_atom": 0.23, "unenhanced_sommerfeld_coefficient_mJ_per_K2_per_mol_of_atoms": 0.53, "density_g_per_cm3": 7.23, "volume_Å3_per_atom": 13.4, "magnetic_order": "ferromagnetic", "kind_of_order_is_decided_in_this_method": false, "net_moment_μB_per_formula_unit": 1.94, "dimensions_of_bonding": 3, "is_polar": true, "nearest_neighbours_Å": {"Fe–Ge": 2.41, "Ti–Fe": 2.41}, "neighbours": {"Ti1": "5 Fe (1 at 2.42, 1 at 2.51 and 3 at 2.57 Å) and 6 Ge (3 at 2.77 and 3 at 2.90 Å)", "Ti2": "7 Fe (3 at 2.41, 1 at 2.54 and 3 at 2.58 Å) and 6 Ge (3 at 2.79 and 3 at 3.01 Å)", "Fe1": "4 Ge (1 at 2.41 and 3 at 2.54 Å), 4 Ti (3 at 2.41 and 1 at 2.42 Å) and 3 Fe at 2.84 Å", "Fe2": "4 Ge (3 at 2.45 and 1 at 2.48 Å), 4 Ti (1 at 2.54 and 3 at 2.57 Å) and 3 Fe at 2.78 Å", "Fe3": "4 Ge (3 at 2.49 and 1 at 2.55 Å), 4 Ti (1 at 2.51 and 3 at 2.58 Å) and 6 Fe (3 at 2.78 and 3 at 2.84 Å)", "Ge1": "7 Fe (1 at 2.41, 3 at 2.45 and 3 at 2.49 Å) and 6 Ti (3 at 2.90 and 3 at 3.01 Å)", "Ge2": "5 Fe (1 at 2.48, 3 at 2.54 and 1 at 2.55 Å) and 6 Ti (3 at 2.77 and 3 at 2.79 Å)"}, "shortest_distances_of_other_pairs_Å": {"Ti–Ti": 3.77, "Ge–Ge": 3.93}, "lowest_mixture_of_other_formulas": [{"formula": "TiFeGe", "space_group": "Pnma", "share_of_atoms": 0.857, "formation_energy_eV_per_atom": -0.513, "structure_is_from": "our own calculations"}, {"formula": "Fe", "share_of_atoms": 0.143}], "energy_above_that_mixture_meV_per_atom": 190}, "notes_on_the_results": {"notes": ["The magnetic order is undecided, since the lowest states are too close to rank with confidence.", "It has no gap, as the valence and conduction bands overlap, by at least 0.59 eV."]}, "run_times": {"relaxation_and_ground_state": ["The learned potential PET-OMat, first guess at the structure, which DFT may not use (7 atoms): 10 s on 4 vCPUs (AMD EPYC).", "r²SCAN single point, 5 runs (7 atoms, spin-polarised): from 42 s (500 k-points, light settings) to 1.7 min (108 k-points) on 4 vCPUs, summing to 5.7 min.", "r²SCAN relaxation, 8 runs (spin-polarised): from 17 s (7 atoms, 500 k-points, 7 steps) to 2.4 min (14 atoms, 224 k-points, 10 steps) on 16 vCPUs, summing to 6.6 min.", "r²SCAN single point, 16 runs: from 17 s (7 atoms, 500 k-points, light settings) to 48 s (14 atoms, 256 k-points, spin-polarised, light settings) on 4 vCPUs, summing to 8.0 min.", "r²SCAN single point, 12 runs (14 atoms, spin-polarised): from 10 s (256 k-points, light settings) to 1.8 min (250 k-points, light settings) on 16 vCPUs, summing to 6.1 min.", "r²SCAN single point with band energies, 2 runs (7 atoms, 864 k-points, spin-polarised): 18 s (bands at 213 k-points) and 52 s (bands at 837 k-points) on 16 vCPUs.", "r²SCAN single point with band energies, 2 runs (7 atoms, 864 k-points, spin-polarised): 46 s (bands at 11 k-points) and 48 s (bands at 15 k-points) on 4 vCPUs (Intel Xeon).", "Together these used 4.7 vCPU-hours."]}}